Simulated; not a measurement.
{"formula": "CsAu3Se2", "space_group": "P-3m1", "property": "band gap", "method": {"name": "HSE06, without phonons or spin–orbit coupling, but for the values that name the coupling", "program": "dft", "known_error": "In our tests on 150 semiconductors to which it gave 1 to 4 eV, HSE06 missed the measured gap by 0.3 eV on average, and was up to about 1 eV too narrow in ionic ones."}, "notes": ["The change that spin–orbit coupling makes to the gap is from HSE06 made self-consistent with it.", "In our tests on 16 gaps under 4 eV, HSE06 with the coupling was 0.2 eV narrower than measured on average, and it can be 1 eV narrower in an ionic crystal."], "values": {"band_gap_eV": 2.45, "gap_type": "indirect", "valence_top_at": "A", "conduction_bottom_at": "M", "least_direct_gap_eV": 2.65, "least_direct_gap_at": "A", "band_gap_with_spin_orbit_eV": 2.28, "least_direct_gap_with_spin_orbit_eV": 2.33}, "structure": {"cell": {"a": 6.282, "c": 5.144}, "sites": [["Cs", "1a", 0, 0, 0], ["Au", "3f", 0.5, 0, 0.5], ["Se", "2d", "1/3", "2/3", 0.1796]], "relaxed_in": "r²SCAN+rVV10", "starting_structure": "a measured one from the Crystallography Open Database"}, "ground_state": {"method": "r²SCAN+rVV10", "program": "dft", "energy_above_hull_meV_per_atom": 0, "band_gap_eV": 1.96, "band_gap_with_spin_orbit_eV": 1.79, "magnetic_order": "none"}, "run_times": {"this_property": ["HSE06 single point with band energies, 2 runs (6 atoms): 16 s (36 k-points, bands at 1 k-point) and 21 s (80 k-points, bands at 3 k-points) on 16 vCPUs (AMD EPYC).", "HSE06+SOC single point with band energies (6 atoms, 36 k-points, bands at 1 k-point): 69 s on 16 vCPUs (AMD EPYC).", "Together these used 28 vCPU-minutes."]}}